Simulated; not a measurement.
{"formula": "ScIrPtSn", "space_group": "F-43m", "property": "Mössbauer parameters", "of": {"nucleus": "119Sn"}, "method": {"name": "r²SCAN", "program": "dft", "known_error": "In our tests its isomer shifts missed 27 measured ones by 0.12 mm/s on average, and its splittings were typically a quarter off, and too large for tin(II)."}, "notes": ["The parameters are for atoms at rest. Velocities are for the γ ray of 23.87 keV.", "The isomer shift is against CaSnO₃ or SnO₂, from the density at the nucleus by a straight line that is fitted to the measured shifts of 27 sites. How well it ranks similar crystals hasn't been tested.", "The values leave out spin–orbit coupling."], "structure": {"cell": {"a": 6.504}, "sites": [["Sc", "4a", 0, 0, 0], ["Ir", "4c", 0.25, 0.25, 0.25], ["Pt", "4d", 0.75, 0.75, 0.75], ["Sn", "4b", 0.5, 0.5, 0.5]], "relaxed_in": "r²SCAN", "starting_structure": "a calculated one from the Alexandria database"}, "values": {"sites": {"Sn": {"isomer_shift_mm_per_s": 1.23, "quadrupole_splitting_mm_per_s": 0}}}, "ground_state": {"method": "r²SCAN", "program": "dft", "energy_above_hull_meV_per_atom": 149, "magnetic_order": "none"}, "notes_on_the_results": {"notes": ["By Löwdin's projections, Sn's valence shell holds 1.35 s and 2.95 p electrons. These counts move charge from anions to cations, so they compare only between sites with like neighbours, and to about 0.03 electron. In a few test crystals an s electron was worth about +3.6 mm/s of shift, and a p electron −0.4."]}, "run_times": {"this_property": ["r²SCAN single point with electric field gradients, 2 runs (4 atoms): 29 s (18×18×18 k-mesh) and 50 s (24×24×24 k-mesh) on 4 vCPUs (Intel Xeon).", "r²SCAN single point (4 atoms, 15×15×15 k-mesh): 26 s on 4 vCPUs (Intel Xeon).", "Together these used 7.0 vCPU-minutes."]}}